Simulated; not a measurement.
{"formula": "GaAl4Sb5", "space_group": "Imm2", "property": "surface energy and band edges", "of": {"face": "(0 1 1)", "terminations": ["half a plane of Ga, with Sb at 0.30 Å beneath it as cut", "half a plane of Ga, with Sb at 0.89 Å beneath it as cut"]}, "method": {"name": "r²SCAN+rVV10 on a slab, with HSE06 for the band edges that are marked so", "program": "dft", "known_error": "We haven't tested such a face's values against measurement."}, "notes": ["The surface stress is rough: in our test on one face of a metal, it went from 0.8 to 1.9 N/m with the mesh and the thickness.", "The cut leaves half of one plane on each side, and a face that ends in a whole plane can have very different values.", "The cut breaks 6.1 Al–Sb (2.66 Å) and 4.1 Ga–Sb (2.65 Å) bonds per nm², for the two new faces together.", "The slab's two sides differ, so its energy and stress are their means, and any pair of numbers is in the order of the terminations.", "The slab is bare and stoichiometric. A learned potential (PET-OMat) chose its cut and starting positions, from which r²SCAN+rVV10 relaxed it, with its middle held. A reconstruction may have been missed.", "The remaining notes are on the crystal's structure and ground state.", "The gap in r²SCAN+rVV10 is typically 20 to 30% too narrow, by our tests.", "With spin–orbit coupling a gap in r²SCAN+rVV10 is usually too narrow, so it needn't be nearer the real one than the gap without."], "caution": "Some of these results are doubtful; see the notes after them.", "values": {"mean_surface_energy_J_per_m2": 0.99, "ionisation_energy_eV": null, "electron_affinity_eV": null, "mean_tensile_surface_stress_averaged_over_directions_N_per_m": 0.8, "outer_atoms_move_out_from_slab_middle_A": [{"Ga": -1.35}, {"Ga": -1.06}]}, "structure": {"cell": {"a": 4.35, "b": 21.729, "c": 6.142}, "sites": [["Ga", "2a", 0, 0, 0], ["Al", "4d", 0, 0.1996, 0.0005], ["Al", "4d", 0, 0.4004, 0.0001], ["Sb", "2b", 0, 0.5, 0.7476], ["Sb", "4d", 0, 0.0994, 0.7503], ["Sb", "4d", 0, 0.2999, 0.7506]], "relaxed_in": "r²SCAN+rVV10", "starting_structure": "a calculated one from the Materials Project", "slab": {"atoms": 80, "thickness_A": 23.6, "surface_cell": {"a": 8.7, "b": 11.5, "gamma": 79.1}}}, "ground_state": {"method": "r²SCAN+rVV10", "program": "dft", "energy_above_hull_meV_per_atom": 1, "magnetic_order": "none"}, "notes_on_the_results": {"notes": ["Once relaxed, the slab seems to have an electric field inside, which tilts its levels from one face to the other. So its levels are unreliable, and aren't given as values.", "Relaxing forms new Al–Al bonds of 2.59 Å.", "It moves Ga atoms by up to 1.5 Å, so the values are of a face that has rearranged, and may no longer end as it was cut.", "The slab has no gap, because its faces have states of their own or charge passes between them. Moments or a larger reconstruction could open a gap and lower the energy.", "The values leave out spin–orbit coupling, which takes the crystal's gap from 1.28 to 1.06 eV, and can move both band edges.", "Another cut of this face gives 0.98 J/m², as the mean of its two sides.", "Another cut of this face, which the learned potential puts about as low or lower, wasn't calculated to the end or failed a check."]}, "run_times": {"this_property": ["The learned potential PET-OMat, first guess at the structure, which DFT may not use (10 atoms): 8 s on 4 vCPUs (Intel Xeon).", "The learned potential PET-OMat, screening and relaxations of candidate slabs, 3 runs (at most 128 atoms): from 67 s (1 face) to 3.6 min (14 faces) on 16 vCPUs, summing to 6.5 min.", "r²SCAN+rVV10 single point (20 atoms, 20 k-points, cell with vacuum): 13 s on 16 vCPUs (AMD EPYC).", "r²SCAN+rVV10 single point, 6 runs: from 10 s (10 atoms, 60 k-points) to 61 s (20 atoms, 35 k-points, cell with vacuum) on 4 vCPUs, summing to 2.5 min.", "r²SCAN+rVV10 relaxation in a fixed cell, 3 runs (cell with vacuum, 4 steps): from 22 s (10 atoms, 12 k-points) to 67 s (20 atoms, 24 k-points) on 4 vCPUs (Intel Xeon 6975P-C), summing to 1.9 min.", "r²SCAN+rVV10 single point with band energies, 2 runs: 14 s (10 atoms, 64 k-points, bands at 1 k-point) and 82 s (20 atoms, 35 k-points, bands at 26 k-points, cell with vacuum) on 4 vCPUs (Intel Xeon 6975P-C).", "r²SCAN+rVV10 single point with band energies, 3 runs (cell with vacuum): from 33 s (20 atoms, 35 k-points, bands at 26 k-points) to 17 min (80 atoms, 35 k-points, bands at 17 k-points) on 16 vCPUs (Intel Xeon), summing to 24 min.", "HSE06 single point with band energies (10 atoms, 64 k-points, bands at 5 k-points): 39 s on 16 vCPUs (AMD EPYC).", "r²SCAN+rVV10 single point, 4 runs (10 atoms): from 12 s (12 k-points, cell with vacuum) to 64 s (120 k-points) on 4 vCPUs (Intel Xeon), summing to 1.9 min.", "r²SCAN+rVV10 single point, 25 runs: from 15 s (20 atoms, 30 k-points) to 8.6 min (80 atoms, 35 k-points, cell with vacuum) on 16 vCPUs (Intel Xeon), summing to 74 min.", "HSE06 single point, 6 runs (cell with vacuum): from 14 s (10 atoms, 12 k-points) to 22 min (60 atoms, 6 k-points) on 16 vCPUs (Intel Xeon), summing to 39 min.", "r²SCAN+rVV10 relaxation in a fixed cell, 12 runs (cell with vacuum): from 24 s (20 atoms, 24 k-points, 5 steps) to 38 min (80 atoms, 20 k-points, 20 steps) on 16 vCPUs (Intel Xeon), summing to 85 min.", "r²SCAN+rVV10 single point with band energies (10 atoms, 25 k-points, bands at 1 k-point): 6 s on 4 vCPUs (Intel Xeon 6975P-C).", "Together these used 62 vCPU-hours.", "These runs were for 7 cuts of its faces together."]}}